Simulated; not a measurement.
{"formula": "La3Mg3Pt2In", "space_group": "P-62m", "property": "optical response and colour of a metal", "method": {"name": "r²SCAN", "program": "dft", "known_error": "In our tests on 21 metals, its reflectance near 633 nm missed the measured one by 4 percentage points in the median, but by 19 to 28 in copper, TiN and AuAl₂, and in an earlier test by 38 in VN."}, "notes": ["The spectrum is that of independent particles, without local fields or spin–orbit coupling. The free electrons' damping isn't calculated, but taken as 0.1 eV. The transitions between bands are smeared by 0.1 eV, and their lifetimes, which would smooth peaks and dips, are left out.", "A reflectance is a flat surface's at normal incidence, and the colour is that of its mirror reflection in daylight. They and ε are means over polarisations. The film is free-standing and has that mean ε, and the sunlight is AM1.5G. The sphere is far smaller than the wavelength, and a value for a range is a mean over photon energy. The dip is the lowest clear local minimum from 390 to 750 nm, and its place is only rough.", "r²SCAN misplaces the f levels of La, so the transitions from or to them are unreliable.", "The lowest plasmon is taken as the first energy at which ε₁ rises through zero with an ε₂ under 2, or under 5 if that zero is sharp. The strongest peak of energy loss can lie far higher. Over 8 eV ε₁ often grazes zero, so the plasmon can be many eV wide, and another zero could have counted. Its energy hasn't been tested against measurement."], "values": {"unscreened_plasma_energy_of_free_electrons_eV": 3.13, "least_unscreened_plasma_energy_over_polarisations_eV": 2.21, "polarisation_of_plasmon_and_onset": "along c", "lowest_plasmon_eV": 12.08, "interband_onset_eV": null, "reflectance_percent": {"450 nm": 51, "550 nm": 54, "633 nm": 61, "650 nm": 62}, "permittivity_at_633_nm": {"ε1": -7.7, "ε2": 17}, "dip_in_reflectance": {"wavelength_nm": 400, "reflectance_percent": 42}, "interband_ε2": {"0.5 eV": 81, "0.75 eV": 45, "1 eV": 40, "1.25 eV": 35, "1.5 eV": 30, "2 eV": 16, "3 eV": 8.8, "5 eV": 6.6}, "plasmonic_quality_−ε1/ε2_at_633_nm": 0.46, "colour_CIELAB": {"L*": 79, "a*": 0, "b*": 4, "C*": 4}, "sunlight_absorbed_by_an_opaque_piece_percent": 39, "daylight_through_a_10_nm_film_percent": 28, "width_of_hyperbolic_range_eV": 0.0, "absorption_of_a_small_sphere_in_water_um2_per_um3": {"400 to 700 nm": 20, "700 to 1350 nm": 4.8}, "mean_interband_ε2_from_800_to_2500_nm": 44}, "structure": {"cell": {"a": 7.628, "c": 4.428}, "sites": [["La", "3f", 0.4315, 0, 0], ["Mg", "3g", 0.7515, 0, 0.5], ["Pt", "2d", "1/3", "2/3", 0.5], ["In", "1a", 0, 0, 0]], "relaxed_in": "r²SCAN", "starting_structure": "a calculated one from the Open Quantum Materials Database"}, "ground_state": {"method": "r²SCAN", "program": "dft", "energy_above_hull_meV_per_atom": 52, "magnetic_order": "none"}, "notes_on_the_results": {"notes": ["The free electrons' plasma energy is 3.13 eV (2.2 across c and 4.4 along c). The plasmon is given for light polarised along c, where the crystal conducts best. That polarisation's ε₁ first rises through zero at 2.16 eV, but with an ε₂ of 10 that is too damped to count as a plasmon. The lowest zero that is sharp, or has little loss, is the plasmon at 12.08 eV.", "Up to 8 eV, the mean ε₂ of the transitions between bands has local peaks of 83 at 0.5 eV and 11 at 3.4 eV. For light polarised along c, the ε₂ of the transitions between bands is already over 1 at 0.3 eV, the lowest energy that is looked at, so no onset is given. A clear window, in which it stays under 1 just above the plasmon, is looked for only where the plasmon lies under 5 eV.", "At 633 nm, depending on the polarisation, it reflects 64% across c and 55% along c, a contrast of 9 points.", "The absorption of a small sphere of it in water has no strong, clear peak between 0.5 and 5 eV, but rises to 82 μm² per μm³ by 5 eV. The sphere's plasmon needs ε₁ near −3.5 and a small ε₂.", "From 2.85 eV to 3.75 eV, ε₁ is negative for one polarisation and positive for another, and that is the widest of several such stretches. But to count as hyperbolic it has to be larger in size than ε₂ in both, and no such range is 0.05 eV wide. Within that stretch it comes nearest at 3.00 eV, where ε is −2.6 + 9.3i across c and 2.3 + 8.0i along c."]}, "run_times": {"this_property": ["r²SCAN single point with independent-particle optics (9 atoms, 360 k-points, 167 bands, k·p interpolation between the k-points): 4.0 min on 4 vCPUs (Intel Xeon)."]}}